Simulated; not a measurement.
{"formula": "PtAu5Zn6", "space_group": "Immm", "property": "optical response and colour of a metal", "method": {"name": "r²SCAN", "program": "dft", "known_error": "In our tests on 21 metals, its reflectance near 633 nm missed the measured one by 4 percentage points in the median, but by 19 to 28 in copper, TiN and AuAl₂, and in an earlier test by 38 in VN."}, "notes": ["The spectrum is that of independent particles, without local fields or spin–orbit coupling. The free electrons' damping isn't calculated, but taken as 0.1 eV. The transitions between bands are smeared by 0.1 eV, and their lifetimes, which would smooth peaks and dips, are left out.", "A reflectance is a flat surface's at normal incidence, and the colour is that of its mirror reflection in daylight. They and ε are means over polarisations. The film is free-standing and has that mean ε, and the sunlight is AM1.5G. The sphere is far smaller than the wavelength, and a value for a range is a mean over photon energy. The dip is the lowest clear local minimum from 390 to 750 nm, and its place is only rough.", "r²SCAN puts the filled d bands of Au too high, so any transitions from them begin too low, in a true metal by some tenths of an eV.", "The lowest plasmon is taken as the first energy at which ε₁ rises through zero with an ε₂ under 2, or under 5 if that zero is sharp."], "structure": {"cell": {"a": 4.479, "b": 6.124, "c": 13.46}, "sites": [["Pt", "2a", 0, 0, 0], ["Au", "2d", 0.5, 0, 0.5], ["Au", "4i", 0, 0, 0.3352], ["Au", "4j", 0.5, 0, 0.1739], ["Zn", "4h", 0, 0.2643, 0.5], ["Zn", "8l", 0, 0.2431, 0.1619]], "relaxed_in": "r²SCAN", "starting_structure": "a calculated one from the Alexandria database"}, "values": {"unscreened_plasma_energy_of_free_electrons_eV": 8.35, "least_unscreened_plasma_energy_over_polarisations_eV": 7.9, "polarisation_of_plasmon_and_onset": "none, as they are those of the mean ε", "lowest_plasmon_eV": null, "interband_onset_eV": null, "reflectance_percent": {"450 nm": 55, "550 nm": 64, "633 nm": 83, "650 nm": 85}, "permittivity_at_633_nm": {"ε1": -14, "ε2": 5.8}, "dip_in_reflectance": {"wavelength_nm": 470, "reflectance_percent": 55}, "interband_ε2": {"0.5 eV": 58, "0.75 eV": 28, "1 eV": 16, "1.25 eV": 8.1, "1.5 eV": 5.3, "2 eV": 5.1, "3 eV": 11, "5 eV": 4.7}, "plasmonic_quality_−ε1/ε2_at_633_nm": 2.4, "colour_CIELAB": {"L*": 85, "a*": 10, "b*": 10, "C*": 14}, "sunlight_absorbed_by_an_opaque_piece_percent": 19, "daylight_through_a_10_nm_film_percent": 42, "width_of_hyperbolic_range_eV": 0.0, "absorption_of_a_small_sphere_in_water_um2_per_um3": {"400 to 700 nm": 22, "700 to 1350 nm": 1.1}, "mean_interband_ε2_from_800_to_2500_nm": 20}, "ground_state": {"method": "r²SCAN", "program": "dft", "energy_above_hull_meV_per_atom": 18, "magnetic_order": "none"}, "notes_on_the_results": {"notes": ["The free electrons' plasma energy is 8.35 eV (8.5 along a, 8.6 along b and 7.9 along c). The mean ε₁ first rises through zero at 6.86 eV, but with an ε₂ of 3.7 that is too damped to count as a plasmon. With such a loss a zero counts only if its width is under a fifth of its energy, and this one's width is more than that energy. The mean ε has no plasmon up to 23 eV.", "Up to 8 eV, the mean ε₂ of the transitions between bands has a local peak of 11 at 2.9 eV. It is already over 1 at 0.3 eV, the lowest energy that is looked at, so no onset is given.", "At 633 nm, depending on the polarisation, it reflects 81% along a, 86% along b and 81% along c, a contrast of 5 points.", "The absorption of a small sphere of it in water has no strong, clear peak between 0.5 and 5 eV, but rises to 89 μm² per μm³ by 5 eV. The sphere's plasmon needs ε₁ near −3.5 and a small ε₂.", "From 6.71 eV to 6.90 eV, ε₁ is negative for one polarisation and positive for another. But to count as hyperbolic it has to be larger in size than ε₂ in both, and no such range is 0.05 eV wide. Within that stretch it comes nearest at 6.87 eV, where ε is −0.02 + 3.7i along a, 0.01 + 3.8i along b and 0.02 + 3.7i along c."]}, "run_times": {"this_property": ["r²SCAN single point with independent-particle optics (12 atoms, 320 k-points, 160-point k-mesh for the optics, 157 bands, k·p interpolation between the k-points): 2.8 min on 4 vCPUs (AMD EPYC)."]}}